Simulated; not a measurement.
{"formula": "Ba4TiSb4", "space_group": "P4_2/nmc", "property": "refractive index and optical absorption", "method": {"name": "r²SCAN+rVV10 by independent particles, moved to HSE06's gap, without excitons, local fields, phonons or spin–orbit coupling", "program": "dft", "known_error": "In our tests on 54 crystals with direct gaps over 1.2 eV, it missed the refractive index measured below the gap by 3% on average, while Abbe numbers were about a quarter too high, and absorption near the edge was often only half the measured."}, "notes": ["If p, d or f levels of Sb form a band edge, spin–orbit coupling mixes them, which can brighten a weak or forbidden transition, though not one that parity forbids, and can shrink the spread between polarisations.", "The onsets share the error of HSE06's gap. In our tests on 150 semiconductors to which it gave 1 to 4 eV, HSE06 missed the measured gap by 0.3 eV on average, and was up to about 1 eV too narrow in ionic ones.", "Coordinates of k are in the reciprocal axes of the conventional cell.", "The remaining notes are on the crystal's structure and ground state.", "Without spin–orbit coupling, a narrow gap in r²SCAN+rVV10 of a compound of Sb, Te, Hg or Tl can be too wide as well as too narrow.", "With spin–orbit coupling a gap in r²SCAN+rVV10 is usually too narrow, so it needn't be nearer the real one than the gap without."], "caution": "Some of these results are doubtful; see the notes after them.", "structure": {"origin_choice": 2, "cell": {"a": 9.975, "c": 7.267}, "sites": [["Ba", "8g", 0.25, 0.0228, 0.5653], ["Ti", "2a", 0.75, 0.25, 0.75], ["Sb", "8g", 0.25, 0.5249, 0.0484]], "relaxed_in": "r²SCAN+rVV10", "starting_structure": "a calculated one from the Alexandria database"}, "values": {"refractive_index_at_long_wavelengths": 3.13, "electronic_permittivity": 9.78, "refractive_index_at_589_nm": 3.15, "refractive_index_at_589_nm_by_polarisation": {"across c": 3.25, "along c": 2.94}, "birefringence_at_long_wavelengths": 0.14, "birefringence_at_589_nm": 0.309, "abbe_number": null, "onset_of_direct_absorption_at_1_per_μm_eV": 1.14, "onset_above_band_gap_eV": 0.06, "onset_of_direct_absorption_at_10_per_μm_eV": 1.5, "direct_absorption_at_589_nm_per_μm": 32, "efficiency_of_an_ideal_solar_cell_0.5_μm_thick_by_direct_absorption_percent": 30.5}, "ground_state": {"method": "r²SCAN+rVV10", "program": "dft", "energy_above_hull_meV_per_atom": 17, "magnetic_order": "none"}, "notes_on_the_results": {"notes": ["Every transition is moved up by 0.26 eV, which makes the least direct gap 1.12 eV, as in HSE06. The band gap in HSE06 is 1.09 eV, and without phonons nothing is absorbed between the two.", "The transition across r²SCAN+rVV10's least direct gap, at a point near k = (0, 0, 0.07), is weak: its Kane energy 2|p|²/m is 0.59 eV, as a mean over polarisations (0.88 across c and 0.00 along c). That is summed over the 2 transitions within about 0.03 eV of the lowest. The first transition at that point whose mean Kane energy is 1 eV or more lies 0.67 eV higher.", "Some polarisation reaches 1 per μm at 1.13 eV, and at 1.49 eV all of them do, a spread of 0.36 eV. By axis, it is first reached at 1.13 eV across c and 1.49 eV along c.", "Up to 8 eV, the mean ε₂, smoothed by 0.1 eV, has peaks of 12 at 1.9 eV and 8.3 at 4.2 eV.", "Light of 589 nm lies above the direct gap, so the index there is the real part of a complex one, which we haven't tested and which can change fast with the wavelength. The mean index doesn't rise from 656 nm to 486, where it is 3.76 and 2.74, so it has no Abbe number.", "Sunlight (AM1.5G) offers 44.5 mA/cm² above the band gap of 1.09 eV, of which a film 500 nm thick on a mirror, with no reflection at its front, absorbs 41.8. With only the radiative loss of a perfect absorber with that gap, a film's efficiency would be 30.5%.", "Spin–orbit coupling, which is left out, narrows the least direct gap by 0.17 eV, and may move the onsets by as much.", "The remaining notes are on the crystal's structure and ground state.", "Another structure of this formula, one built by analogy with a form of Ba₄TiAs₄, in space group P-43n, lies 17 meV per atom below the crystal."]}, "run_times": {"this_property": ["HSE06 single point with band energies (18 atoms, 36 k-points, bands at 7 k-points): 78 s on 32 vCPUs (AMD EPYC).", "r²SCAN+rVV10 single point with independent-particle optics (18 atoms, 54 k-points, 170 empty bands, k·p interpolation between the k-points): 10 min on 16 vCPUs (AMD EPYC).", "r²SCAN+rVV10 single point with independent-particle optics (18 atoms, 54 k-points, 1 k-point for the optics, 82 empty bands): 94 s on 4 vCPUs (AMD EPYC).", "Together these used 3.6 vCPU-hours."]}}